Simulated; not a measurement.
{"formula": "PbB5O7F3", "space_group": "Cmc2_1", "property": "lattice thermal conductivity", "of": {"temperature_K": 300}, "method": {"name": "the phonons' Boltzmann equation with three-phonon, four-phonon and isotope scattering, and wave-like tunnelling between branches, on forces from r²SCAN", "program": "The DFT code, and phono3py 4.13, with our own scripts for the force constants, the four-phonon rates and the isotopes' scattering", "known_error": "In our test of r²SCAN near 300 K on 44 crystals that are bonded in three dimensions, it lay typically 13% above single crystals' measured values and 50% above polycrystals', and one in ten was off by a factor of 2. Our first tests had four-phonon rates from the quartic constants alone. With this record's method, on r²SCAN's or r²SCAN+rVV10's forces from the DFT code, 68 crystals' conductivities near 300 K lay a median of 12% above their measured values, and missed them by a factor of 1.3 on average. Most of those have no molecular ion."}, "notes": ["The conductivity is a mean over directions, for the perfect lattice as it is at 0 K, whether or not that survives to this temperature.", "The force constants were fitted to the forces in 70 randomly displaced supercells, with Born charges found by perturbation theory with r²SCAN.", "The strongest bonds set the cubic forces' share, which says little of a loosely held atom.", "The carriers' medians are weighted by the heat that each mode carries, and that of the free path needn't be the product of the other two. These medians follow whichever modes still carry the heat, so more scattering can raise them.", "The carriers' speed along a direction is only its part that way, and the figures that name no direction are of the mean.", "Branches are counted from the lowest at each wavevector.", "The phonons' mesh has 150 wavevectors, and a listed mode's share of the heat is that of all its equivalent wavevectors together. The modes nearest Γ also stand for the longer waves that the mesh misses, so their shares, and those of the lowest frequencies, depend on the mesh.", "Tunnelling between branches is in the conductivity, and is left out of the shares of the heat and of the medians.", "An element's sites are numbered in the order in which the structure lists them.", "Wavevectors q are in the reciprocal axes of the conventional cell.", "The vibrations are calculated without spin–orbit coupling, which can shift them with such heavy atoms.", "The remaining notes are on the crystal's structure and ground state.", "The gap in r²SCAN is typically 20 to 30% too narrow, by our tests.", "With spin–orbit coupling a gap in r²SCAN is usually too narrow, so it needn't be nearer the real one than the gap without."], "structure": {"cell": {"a": 10.05, "b": 8.762, "c": 8.091}, "sites": [["Pb", "4a", 0, 0.232, 0], ["B", "4a", 0, 0.178, 0.3879], ["B", "8b", 0.1354, 0.3586, 0.5794], ["B", "8b", 0.2327, 0.2386, 0.3241], ["O", "4a", 0, 0.3136, 0.503], ["O", "8b", 0.1142, 0.1751, 0.2805], ["O", "8b", 0.1526, 0.2816, 0.7363], ["O", "8b", 0.2417, 0.3223, 0.4657], ["F", "4a", 0, 0.0471, 0.4931], ["F", "8b", 0.1327, 0.4819, 0.1036]], "relaxed_in": "r²SCAN", "starting_structure": "a measured one from the Crystallography Open Database"}, "values": {"conductivity_W_per_m_K": 1.4, "conductivity_by_axis_W_per_m_K": {"a": 1.8, "b": 0.66, "c": 1.8}, "isotopically_pure_conductivity_W_per_m_K": 1.4, "conductivity_in_100_nm_grains_W_per_m_K": 1.3, "conductivity_by_axis_within_one_100_nm_grain_W_per_m_K": {"a": 1.7, "b": 0.61, "c": 1.7}, "frequency_below_which_heat_is_carried_in_100_nm_grains_cm-1": {"50%": 142, "90%": 601}, "percent_of_heat_by_the_lowest_three_branches_in_100_nm_grains": 36, "lattice_thermal_diffusivity_mm2_per_s": 0.68, "isochoric_heat_capacity_MJ_per_m3_K": 2.08, "heat_carriers": {"median_free_path_nm": null, "median_speed_km_per_s": 2.0, "median_lifetime_ps": null, "percent_of_heat_capacity_that_carries_half_the_heat": null}, "heat_carriers_along_the_best_direction": {"median_speed_km_per_s": 1.8, "median_lifetime_ps": null, "percent_of_heat_capacity_that_carries_half_the_heat": null}, "heat_carriers_along_the_worst_direction": {"median_speed_km_per_s": 1.6, "median_lifetime_ps": null, "percent_of_heat_capacity_that_carries_half_the_heat": null}, "frequency_below_which_heat_is_carried_cm-1": {"50%": 98, "90%": 581}, "percent_of_heat_by_frequency_cm-1": {"0 to 100": 50, "100 to 200": 14, "200 to 300": 8, "300 to 400": 2, "400 to 500": 9, "500 to 600": 7, "600 to 700": 4, "700 to 800": 2, "over 800": 3}, "percent_of_heat_by_branch": {"1": 17, "2": 16, "3": 7, "4": 2, "5": 4, "6": 2, "7 to 96": 52}, "modes_that_carry_the_most_heat": [{"branch": 3, "at": "q = (0, 0, 1/5)", "equivalent_wavevectors": 2, "frequency_cm-1": 35, "speed_km_per_s": 3.6, "lifetime_ps": null, "percent_of_heat": null}, {"branch": 2, "at": "q = (1/3, 0, 0)", "equivalent_wavevectors": 2, "frequency_cm-1": 44, "speed_km_per_s": 2.8, "lifetime_ps": null, "percent_of_heat": null}, {"branch": 1, "at": "q = (0, 0, 1/5)", "equivalent_wavevectors": 2, "frequency_cm-1": 14, "speed_km_per_s": 1.6, "lifetime_ps": null, "percent_of_heat": null}, {"branch": 5, "at": "q = (1/3, 1/5, 0)", "equivalent_wavevectors": 4, "frequency_cm-1": 66, "speed_km_per_s": 4.1, "lifetime_ps": null, "percent_of_heat": null}, {"branch": 2, "at": "q = (1/3, 1/5, 0)", "equivalent_wavevectors": 4, "frequency_cm-1": 43, "speed_km_per_s": 2.8, "lifetime_ps": null, "percent_of_heat": null}, {"branch": 1, "at": "q = (0, 1/5, 1/5)", "equivalent_wavevectors": 4, "frequency_cm-1": 29, "speed_km_per_s": 2.4, "lifetime_ps": null, "percent_of_heat": null}, {"branch": 3, "at": "q = (0, 1/5, 0)", "equivalent_wavevectors": 2, "frequency_cm-1": 30, "speed_km_per_s": 3.7, "lifetime_ps": null, "percent_of_heat": null}, {"branch": 1, "at": "q = (1/3, 0, 0)", "equivalent_wavevectors": 2, "frequency_cm-1": 20, "speed_km_per_s": 2.2, "lifetime_ps": null, "percent_of_heat": null}], "heat_capacity_weighted_anharmonic_linewidth_percent_of_frequency": 2.9, "cubic_forces_at_classical_thermal_displacements_percent_of_harmonic": 11, "four_phonon_percent_of_heat_carrying_phonons_scattering": 14, "tunnelling_percent_of_conductivity": 24}, "ground_state": {"method": "r²SCAN", "program": "dft", "energy_above_hull_meV_per_atom": 0, "magnetic_order": "none"}, "notes_on_the_results": {"notes": ["The isotopes' scattering is by Tamura's formula, with each atom's density of modes from our own sum over 10,416 wavevectors, in place of phono3py's widths.", "The four-phonon rates are our own sum of the golden rule. Beside the quartic constants, their amplitude has the cubic ones in second order, which cancel much of the quartic term where stiff bonds swing.", "Resonances, which the three-phonon rates already count, are subtracted from the four-phonon ones, and a rate that then falls below zero is set to zero.", "The conductivity along a may not be converged, since the mesh of phonons has no more wavevectors along a than the coarser one that checks it.", "The value along c is rough, since in the relaxation-time approximation it changes by 20% between a coarser mesh of phonons and this one.", "In a piezoelectric crystal single modes' lifetimes are sensitive to the dynamical quadrupoles, which are left out. So the listed modes have no lifetimes or shares of the heat, and only the speed is given for the carriers.", "The conductivity would be 15% higher without four-phonon scattering, and unchanged in the relaxation-time approximation.", "Our own correction for the longest sound waves, which phono3py's mesh samples poorly, gives 8% of the conductivity.", "The grains' walls are taken to scatter every phonon. The conductivity in grains includes 0.34 W/(m K) of tunnelling, which was calculated again with the walls' scattering added to the modes' widths. The values by axis within one grain include tunnelling.", "Tunnelling isn't calculated again for the mean values without four-phonon scattering and with one isotope of each element, but is held at 0.34 W/(m K).", "By the fitted force constants, the lowest optical mode at Γ is 39 cm⁻¹, with 52% of its kinetic energy on F (50% on F2) and 39% on O (22% on O3 and 15% on O4); and the lowest mode of the waves that double the cell, at q = (0, 0, 1/2), is 29 cm⁻¹, moving the atoms mostly along b, with 55% of its kinetic energy on Pb, 20% on O and 17% on F. Under 40 cm⁻¹ the fit can be off by tens of cm⁻¹, and can hide a weak instability. A mode can be low because its atoms are heavy, so these shares needn't show which atom is held most loosely.", "A separate calculation of its harmonic spectrum, by frozen waves, found no imaginary mode at its own wavevectors."]}, "run_times": {"this_property": ["Drawing of randomly displaced supercells: 4 s on 4 vCPUs (AMD EPYC).", "r²SCAN single point, 74 runs: from 6 s (96 atoms, 4 k-points) to 35 s (160 atoms, 2×2×2 k-mesh) on 16 vCPUs, summing to 16 min.", "r²SCAN DFPT permittivity and Born charges with their ground state (32 atoms, 32 k-points, further k-points of its own for the field's response): 26 s on 16 vCPUs (AMD EPYC).", "phono3py and our own script, phonon Boltzmann transport with three-phonon scattering and randomly sampled four-phonon processes, after a fit of force constants to given forces (32 atoms, 150 three-phonon q-points): 18 min on 16 vCPUs (AMD EPYC).", "Together these used 9.3 vCPU-hours."]}}